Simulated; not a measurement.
{"formula": "AgCd2AlO4", "space_group": "I-42m", "property": "point defect", "of": {"defect": "Mg on Al's site"}, "method": {"name": "HSE06 supercell at one k-point, with the atoms held where r²SCAN left them after a search in PBEsol, and corrected for its size", "program": "VASP 6.6.1, with our DFT code for the band gap and the permittivities, and pydefect 0.10.1 for the correction", "known_error": "Only two deep acceptors' levels were checked, which were 0.06 and 0.13 eV deeper than measured; it binds localised holes less deeply than our study in r²SCAN, by up to 2 eV in the widest gaps."}, "notes": ["Charges from +1 to −1 were calculated, in a supercell of 64 atoms whose images lie 10.2 Å apart. There, at one mean-value k-point, away from Γ, VASP relaxed nine defect structures with PBEsol, and then, with r²SCAN, the best at each charge that the defect held. A relaxation stops, often at its first step in the second functional, once it is predicted to gain under 4 meV more in the first or 8 meV in the second, and that gain is counted. One that runs out of steps may have up to 50 meV left. The size correction (after Kumagai and Oba) uses a static permittivity of 9.7 to 19.1 by axis.", "Only the nearest neighbours are listed, so longer bonds may be left out.", "The remaining notes are on the crystal's structure and ground state.", "r²SCAN puts Cu's and Ag's filled d levels too high, so such a compound's gap is typically 0.8 to 1.5 eV too narrow, and can close."], "values": {"host_band_gap_eV": 1.36, "stable_charges": [0, -1], "further_charges_may_be_stable": true, "transition_levels": [{"charges": "0/-1", "above_valence_band_eV": 0.61, "below_conduction_band_eV": 0.75}]}, "structure": {"cell": {"a": 5.116, "c": 8.756}, "sites": [["Ag", "2a", 0, 0, 0], ["Cd", "4d", 0, 0.5, 0.25], ["Al", "2b", 0, 0, 0.5], ["O", "8i", 0.2011, 0.2011, 0.3854]], "relaxed_in": "r²SCAN", "starting_structure": "a calculated one from the Alexandria database"}, "ground_state": {"method": "r²SCAN", "program": "our DFT code", "energy_above_hull_meV_per_atom": 93, "magnetic_order": "none"}, "notes_on_the_results": {"notes": ["VASP then ran HSE06 on two of the defect's structures and on the perfect cell, with the atoms held. Those are the states that were stable in r²SCAN or might become so, and the hybrid hasn't tested any other charge. The valence-band top is the perfect cell's highest level, moved by r²SCAN's step from its k-point to the true top, and the gap of 1.4 eV is HSE06's by our DFT code.", "As the Fermi level rises through the gap, the defect's charge goes from 0 to −1. (0/−1) lies 0.61 eV above the valence-band top and 0.75 eV below the conduction-band bottom. No positive state was found to be stable in the gap (but no starting structure put a second hole into the first one's distortion).", "Counting from the valence-band top, the study from r²SCAN's energies, in the same gap, has (0/−1) at 0.95 eV. That study's energy at a charge of 0 isn't plain r²SCAN's, whose self-interaction tends to spread a carrier. The trapped hole's energy is taken from its orbital, as calculated in the same structure without that carrier.", "At a charge of −1, it has 4 O at 1.92 Å, where Al had 4 O at 1.77 Å. At a charge of 0, with one unpaired electron and 63% of the atoms' spin on one Ag and one O, it has 4 O at 1.92 to 1.95 Å, where Al had 4 O at 1.77 Å.", "With self-interaction taken out, the study in r²SCAN traps a hole 0.95 eV from the valence-band top, at a charge of 0. Methods can differ by half an eV or more on such a carrier, even on one structure."]}, "run_times": {"this_property": ["Our DFT code, r²SCAN single point (8 atoms, 75 k-points): 6 s on 4 vCPUs (AMD EPYC).", "Our DFT code, HSE06 single point with band energies (8 atoms, 147 k-points, bands at 2 k-points): 8.9 min on 16 vCPUs (AMD EPYC).", "Our DFT code, r²SCAN single point with band energies (8 atoms, 6×6×6 k-mesh, bands at 4 k-points): 7 s on 4 vCPUs (AMD EPYC).", "Our DFT code, r²SCAN DFPT Γ-point phonons, permittivity and Born charges with their ground state (8 atoms, 300 k-points, 9×9×9 k-mesh for the density and further k-points of its own for the field's response): 67 s on 16 vCPUs (AMD EPYC).", "Our DFT code, r²SCAN DFPT Γ-point phonons with their ground state (8 atoms, 12×12×12 k-mesh): 79 s on 16 vCPUs (AMD EPYC).", "pydefect, finite-size charge corrections, 14 runs: 2 to 3 s each on 4 vCPUs (AMD EPYC), summing to 32 s.", "Its runs, timed or not, include those on the perfect crystal, and the semilocal search for the defect's structures."]}}